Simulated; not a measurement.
{"formula": "Zn2NI", "space_group": "Pnma", "property": "Seebeck coefficient against doping and temperature", "of": {"carriers": "electrons"}, "method": {"name": "Boltzmann equation at a constant relaxation time, on HSE06's bands with spin–orbit coupling, as our own script fitted them to its levels and r²SCAN's", "program": "The DFT code and BoltzTraP2 26.3.1", "known_error": "In our only tests with gaps over 1 eV in r²SCAN, on three oxides and TiCoSb, whose gaps reach 2.2 eV, it fell short of all 14 measured coefficients, typically by a third."}, "notes": ["BoltzTraP2 interpolated the bands from 123 k-points that symmetry leaves distinct, and misses further points near the edges by about 2 meV.", "Each mass is that of one parabolic band with as many electrons and the same conductivity or Seebeck coefficient.", "The values without an axis are for grains of all orientations side by side.", "While one sign of carrier conducts, the coefficient depends on how the relaxation time changes with energy, and not on its length. The second set of values has scattering in proportion to the density of states, which in doped crystals missed measurements by more, nearly always falling short, and sometimes had the wrong sign.", "The highest power factor is sought among the dopings of 10¹⁷ to 10²¹ per cm³ that give the coefficient the carriers' own sign, and leave the Fermi level within 0.5 eV of the gap.", "Doping only moves the Fermi level in the static crystal's bands, which is crude at 10²¹ per cm³. Phonon drag and polarons are left out, and whether the crystal can be so doped or so heated isn't calculated.", "The remaining notes are on the crystal's structure and ground state.", "The gap in r²SCAN is typically 20 to 30% too narrow, by our tests.", "With spin–orbit coupling a gap in r²SCAN is usually too narrow, so it needn't be nearer the real one than the gap without."], "caution": "Some of these results are doubtful; see the notes after them.", "values": {"net_doping_per_cm3": [1e+18, 1e+19, 1e+20, 1e+21], "seebeck_coefficient_microvolt_per_K": {"300 K": [-289, -118, -31, null], "600 K": [-379, -192, -60, null], "900 K": [-434, -241, -88, null]}, "seebeck_coefficient_with_scattering_by_density_of_states_microvolt_per_K": {"300 K": [-240, -82, -15, null], "600 K": [-328, -146, -32, null], "900 K": [-380, -191, -50, null]}, "seebeck_coefficient_by_axis_microvolt_per_K": {"a": {"300 K": [-289, -117, -30, null], "600 K": [-378, -191, -60, null], "900 K": [-433, -240, -87, null]}, "b": {"300 K": [-290, -118, -31, null], "600 K": [-380, -193, -61, null], "900 K": [-435, -243, -90, null]}, "c": {"300 K": [-289, -117, -30, null], "600 K": [-379, -191, -60, null], "900 K": [-433, -241, -86, null]}}, "conductivity_over_relaxation_time_1e18_per_ohm_m_s": {"300 K": [0.14, 1.3, 11, null], "600 K": [0.13, 1.3, 11, null], "900 K": [0.13, 1.2, 11, null]}, "conductivity_over_relaxation_time_by_axis_1e18_per_ohm_m_s": {"a": {"300 K": [0.13, 1.3, 11, null], "600 K": [0.12, 1.2, 11, null], "900 K": [0.12, 1.2, 11, null]}, "b": {"300 K": [0.14, 1.3, 12, null], "600 K": [0.13, 1.3, 12, null], "900 K": [0.13, 1.3, 12, null]}, "c": {"300 K": [0.14, 1.3, 12, null], "600 K": [0.13, 1.3, 11, null], "900 K": [0.13, 1.3, 11, null]}}, "fermi_level_above_the_conduction_band_bottom_eV": {"300 K": [-0.02, 0.08, 0.35, null], "600 K": [-0.09, 0.05, 0.34, null], "900 K": [-0.19, 0.0, 0.33, null]}, "conductivity_mass_in_electron_masses": {"300 K": [0.21, 0.21, 0.25, null], "600 K": [0.22, 0.22, 0.25, null], "900 K": [0.22, 0.23, 0.25, null]}, "seebeck_mass_in_electron_masses": {"300 K": [0.2, 0.2, 0.22, null], "600 K": [0.2, 0.21, 0.22, null], "900 K": [0.21, 0.21, 0.22, null]}, "highest_power_factor_over_relaxation_time_1e10_W_per_m_K2_s": {"300 K": 1.8, "600 K": 5.1, "900 K": 9.3}, "doping_at_that_power_factor_per_cm3": {"300 K": 8e+18, "600 K": 2e+19, "900 K": 4e+19}, "seebeck_coefficient_at_that_power_factor_microvolt_per_K": {"300 K": -134, "600 K": -133, "900 K": -133}, "gap_of_these_bands_eV": 2.77}, "structure": {"cell": {"a": 6.378, "b": 6.252, "c": 7.952}, "sites": [["Zn", "4a", 0, 0, 0], ["Zn", "4c", 0.1564, 0.25, 0.2992], ["N", "4c", 0.4434, 0.25, 0.3734], ["I", "4c", 0.4174, 0.25, 0.8827]], "relaxed_in": "r²SCAN", "starting_structure": "a calculated one from the Materials Project"}, "ground_state": {"method": "r²SCAN", "program": "dft", "energy_above_hull_meV_per_atom": 0, "magnetic_order": "none"}, "notes_on_the_results": {"notes": ["The bands are r²SCAN's, corrected by a fit to HSE06's own levels at 38 k-points. Near the edges the fit misses a point that is left out of it by about 6 meV, on average.", "The bands have a gap of 2.77 eV, against a gap of 2.18 eV in r²SCAN with spin–orbit coupling.", "Within 0.3 eV of their bottom, the conduction bands have minima at Γ (one valley).", "A null Seebeck coefficient at one doping is where the Fermi level would lie over 0.5 eV beyond the gap, which wasn't calculated."]}, "run_times": {"this_property": ["r²SCAN+SOC single point with band energies, 5 runs (16 atoms, 36 k-points): from 13 s (bands at 8 k-points) to 58 s (bands at 82 k-points) on 16 vCPUs (AMD EPYC), summing to 2.3 min.", "Gaussian-process model of a hybrid's correction to the bands, 3 runs: 1 s each on 4 vCPUs (Intel Xeon), summing to 3 s.", "HSE06+SOC single point with band energies, 5 runs (16 atoms, 3×3×3 k-mesh, bands at 6 k-points, light settings): 68 to 84 s each on 32 vCPUs (AMD EPYC), summing to 6.2 min.", "BoltzTraP2, band interpolation and Boltzmann transport (16 atoms, 10 bands, 123 irreducible k-points): 3 s on 4 vCPUs (Intel Xeon).", "BoltzTraP2, band interpolation and search for valleys (16 atoms, 10 bands, 123 irreducible k-points): 2 s on 4 vCPUs (Intel Xeon).", "Together these used 4.0 vCPU-hours."]}}